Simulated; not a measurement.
{"formula": "V2Mo3Al", "space_group": "C2/m", "property": "plasma frequency and Fermi velocity", "method": {"name": "r²SCAN", "program": "The DFT code and BoltzTraP2 26.3.1", "known_error": "In our tests on 28 metals, its plasma frequencies missed the measured ones by 13% in the median and were mostly too high, most of all in the magnets Fe and FeSn, at 1.7 and 2.6 times the measured."}, "notes": ["BoltzTraP2 interpolated the bands from 947 irreducible k-points. The sums over the Fermi surface are at 300 K, without spin–orbit coupling. The plasma frequency is Drude's, unscreened. All electrons are taken to have one mean free path λ, which isn't calculated. Correlations that make electrons heavier are left out."], "values": {"plasma_frequency_eV": 3.17, "rms_fermi_velocity_1e5_m_per_s": 2.81, "resistivity_times_mean_free_path_1e-16_ohm_m2": 14.6, "lowest_plasma_frequency_eV": 2.65, "highest_plasma_frequency_eV": 3.4, "resistivity_times_mean_free_path_along_best_axis_1e-16_ohm_m2": 12.9, "resistivity_times_mean_free_path_along_worst_axis_1e-16_ohm_m2": 19.8}, "structure": {"cell": {"a": 12.998, "b": 4.389, "c": 7.511, "beta": 124.53}, "sites": [["V", "4i", 0.0368, 0, 0.2089], ["V", "4i", 0.2875, 0, 0.4436], ["Mo", "4i", 0.1243, 0, 0.6205], ["Mo", "4i", 0.2083, 0, 0.038], ["Mo", "4i", 0.4623, 0, 0.2926], ["Al", "4i", 0.3737, 0, 0.863]], "relaxed_in": "r²SCAN", "starting_structure": "a calculated one from the Alexandria database"}, "ground_state": {"method": "r²SCAN", "program": "dft", "energy_above_hull_meV_per_atom": 85, "magnetic_order": "none"}, "notes_on_the_results": {"notes": ["The plasma frequency is 3.40 eV at 9° from the normal to the ab plane, 3.39 along b and 2.65 at 9° from a, with a root mean square of 3.17. On their own k-mesh, these sums have 0.71 states per eV and atom at the Fermi level.", "The resistivity times λ is 19.8 × 10⁻¹⁶ Ω m² at 13° from a and 12.9 across that direction, with a harmonic mean of 14.6."]}, "run_times": {"this_property": ["r²SCAN single point with band energies, 5 runs (12 atoms, 270 k-points): from 9 s (bands at 119 k-points) to 28 s (bands at 947 k-points) on 16 vCPUs (AMD EPYC), summing to 83 s.", "BoltzTraP2, band interpolation and Boltzmann transport, 3 runs (12 atoms, 7 bands): from 5 s (119 irreducible k-points) to 6 s (947 irreducible k-points) on 4 vCPUs (AMD EPYC), summing to 16 s.", "Together these used 23 vCPU-minutes."]}}